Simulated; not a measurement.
{"formula": "C4H12Br4PtS2", "space_group": "P2_1/c", "property": "relaxed structure and formation energy", "method": {"name": "r²SCAN+rVV10", "program": "dft", "known_error": "On molecular and organic crystals with hydrogen in our tests, none with a Hubbard U, it put 14 formation energies 0.1 eV per atom below their measured enthalpies, and made volumes 5% too small, on average. Its competing phases and elements may have used any of our builds. Put on one zero, their energies agreed within 0.13 meV per atom in nine of ten, but about one magnetic run in fifty ended in another state."}, "notes": ["A learned potential took the relaxation's first steps, and DFT finished it. No distortion of lower symmetry was looked for, except any that an order of spins or orbitals brings, so the crystal may be unstable against one.", "The values with spin–orbit coupling rest on a further run, with no atom moved. All the others leave it out.", "The hull is built from a list of measured and predicted phases of these elements, in the same method. Most of those were relaxed by a learned potential and then loosely by DFT, which in a few left the potential's cell as it was.", "In our tests the cohesive energies of 22 transition metals missed by 0.4 eV per atom on average, and a compound carries its elements' errors in proportion.", "The formation energy leaves out zero-point energy, which matters with so much hydrogen.", "The cohesive energy is relative to free atoms, and not to free molecules.", "The groups are judged by their atoms' distances, and leave out bonds to metals.", "A label such as C1 counts that element's sites, in the structure's order.", "Our list of phases has no other structure of this formula, so none was compared."], "caution": "Some of these results are doubtful; see the notes after them.", "structure": {"cell": {"a": 7.199, "b": 7.057, "c": 13.12, "beta": 111.14}, "sites": [["Pt", "2a", 0, 0, 0], ["C", "4e", 0.2721, 0.2225, 0.3938], ["C", "4e", 0.298, 0.1147, 0.5975], ["H", "4e", 0.1814, 0.2211, 0.8143], ["H", "4e", 0.2292, 0.1104, 0.6589], ["H", "4e", 0.3196, 0.0793, 0.3834], ["H", "4e", 0.3351, 0.5293, 0.0812], ["H", "4e", 0.3984, 0.1858, 0.9351], ["H", "4e", 0.4273, 0.2076, 0.6226], ["S", "4e", 0.1148, 0.1967, 0.472], ["Br", "4e", 0.1522, 0.6784, 0.385], ["Br", "4e", 0.2957, 0.5764, 0.6649]], "relaxed_in": "r²SCAN+rVV10", "before_relaxation": {"source": "a measured one from the Crystallography Open Database", "space_group": "P2_1/c", "cell": {"a": 7.199, "b": 7.092, "c": 13.306, "beta": 111.44}, "sites": [["Pt", "2a", 0, 0, 0], ["C", "4e", 0.2622, 0.2228, 0.3906], ["C", "4e", 0.3039, 0.1204, 0.5964], ["H", "4e", 0.1802, 0.2246, 0.8203], ["H", "4e", 0.2525, 0.1267, 0.6551], ["H", "4e", 0.3127, 0.0988, 0.3804], ["H", "4e", 0.3407, 0.5099, 0.0878], ["H", "4e", 0.375, 0.1927, 0.9263], ["H", "4e", 0.4216, 0.2016, 0.6136], ["S", "4e", 0.1145, 0.1991, 0.4728], ["Br", "4e", 0.1541, 0.6779, 0.3904], ["Br", "4e", 0.2903, 0.577, 0.6636]]}}, "values": {"formation_energy_eV_per_atom": -0.274, "energy_above_hull_meV_per_atom": 0, "cohesive_energy_eV_per_atom": 3.63, "band_gap_eV": 1.96, "gap_is_direct": false, "least_direct_gap_eV": 1.99, "density_g_per_cm3": 3.41, "volume_Å3_per_atom": 13.52, "magnetic_order": "none", "formation_energy_with_spin_orbit_eV_per_atom": -0.273, "band_gap_with_spin_orbit_eV": 1.89, "least_direct_gap_with_spin_orbit_eV": 1.91, "covalent_groups_of_non_metals_per_formula_unit": {"C2H6S": 2}, "dimensions_of_bonding": 0, "is_polar": false, "nearest_neighbours_Å": {"C–H": 1.09, "C–S": 1.79, "Pt–S": 2.37, "Pt–Br": 2.49}, "neighbours": {"Pt": "2 S at 2.37 Å and 4 Br (2 at 2.49 and 2 at 2.50 Å) [PtS₂Br₄ octahedron, angles 84 to 96°]", "C1 and C2": "3 H at 1.09 Å and 1 S at 1.79 Å", "H1, H2, H3, H4, H5 and H6": "1 C at 1.09 Å", "S": "2 C at 1.79 Å (99° apart) and 1 Pt at 2.37 Å", "Br1 and Br2": "1 Pt at 2.49 to 2.50 Å"}, "lowest_mixture_of_other_formulas": [{"formula": "CH4", "space_group": "I-43m", "share_of_atoms": 0.435, "formation_energy_eV_per_atom": -0.258, "structure_is_from": "the Materials Project"}, {"formula": "HBr", "space_group": "Cmc2_1", "share_of_atoms": 0.348, "formation_energy_eV_per_atom": -0.264, "structure_is_from": "the Materials Project"}, {"formula": "PtS2", "space_group": "P-3m1", "share_of_atoms": 0.13, "formation_energy_eV_per_atom": -0.444, "structure_is_from": "the Materials Project"}, {"formula": "C", "share_of_atoms": 0.087}], "energy_above_that_mixture_meV_per_atom": -13}, "measured": ["Measured at 100 K: a = 7.199 Å, b = 7.092 Å, c = 13.306 Å and β = 111.44° (Muller and Meijboom, Acta Crystallographica E, 2007; COD 2216687). The relaxed volume is 1.7% smaller. In the measured cell, the relaxed fractional coordinates put every atom but H within 0.07 Å of its measured place, and every H within 0.23 Å. A measured place of H is often rough, above all where it was found with X-rays, which hardly see H and put it too near the atom that it is bonded to.", "Measured: volume 13.75 Å³/atom (100 K, diffraction)."], "notes_on_the_results": {"notes": ["The strongest bonds, judged by their lengths, form separate PtC₄H₁₂S₂Br₄ groups, and the shortest contact between those is H–H at 2.32 Å. Between atoms other than H it is C–Br at 3.43 Å.", "The formation energy is relative to fcc Pt, graphite, H₂ molecules, orthorhombic S₈ and solid Br₂.", "The relaxed crystal is itself among the listed phases, and the Materials Project or the COD lists a sample in its space group.", "No moments survive from a start with parallel spins.", "The band gap is indirect, from a point near k = (0.2, 0, −0.42) to the zone-boundary point k = (0.5, 0, 0). The least direct gap lies at the zone-boundary point k = (0.5, 0, 0). Here k is in the reciprocal axes of the conventional cell.", "In our tests on crystals of molecules, so narrow a gap in r²SCAN+rVV10 was typically 25 to 40% narrower than HSE06's."]}, "run_times": {"relaxation_and_ground_state": ["The learned potential PET-MAD, first guess at the structure, which DFT may not use (46 atoms): 21 s on 4 vCPUs (AMD EPYC).", "r²SCAN+rVV10 single point, 2 runs (46 atoms): 6 s (12 k-points) and 10 s (18 k-points, spin-polarised) on 16 vCPUs (AMD EPYC).", "r²SCAN+rVV10 relaxation, 2 runs (46 atoms): 19 s (72 k-points, 2 steps) and 21 s (18 k-points, 12 steps) on 16 vCPUs (AMD EPYC).", "r²SCAN+rVV10 single point with band energies, 3 runs (46 atoms, 18 k-points): from 12 s (bands at 19 k-points) to 16 s (bands at 69 k-points) on 16 vCPUs, summing to 42 s.", "r²SCAN+rVV10+SOC single point with band energies (46 atoms, 12 k-points, bands at 14 k-points): 16 s on 16 vCPUs (AMD EPYC).", "Together these used 32 vCPU-minutes."]}}